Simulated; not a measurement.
{"series": "Core levels after adsorption of compounds of Hf on bare Co(0001)", "what_changes": "the ligands", "about": "These values are gathered from the members' own records, and the series may have further members that aren't given here. A pair of members is compared in the methods that have both. The methods disagree on it if two put it in opposite orders, each by more than any stated margin, and it's otherwise too close to tell if one is within that margin. Signs are counted likewise. A percentage is null where the mean size is within the margin. Agreement between methods doesn't show that they're right.", "quantities": [{"quantity": "Hf 4f7/2 binding energy from the Fermi level, in eV", "methods_and_checks": ["Plane-wave PAW DFT in VASP 6.6.1, as the difference of total energies with and without a core hole, corrected on a surface for the hole's periodic images. Each functional takes the same structure, which r²SCAN+rVV10 in our DFT code relaxed, mostly from a learned potential's proposal. Each element's binding energies are tied to one measured line, so the functionals' agreement on their size shows little, and it's their changes between members that test them. The runs have a frozen core, and on our test molecules r²SCAN's 2p shifts of Al, Si, P and S were on average 6 to 7% larger than all-electron PySCF's, by up to 0.6 eV, and some metals' were off by as large a share or more. A small shift whose initial- and final-state parts nearly cancel can be off by a larger one. A member with unlike atoms of an element gives the sort that its note names. Unless the quantity names an element, that atom can be of another element from one member to the next, as the one that binds comes first. Outside metals each face has its own zero, its vacuum level, so a change of binding energy between faces includes that of their potentials, and spectra wouldn't show it as it stands. Members can differ in their site and coverage, and their own records have the known errors."], "members": [{"member": "HfF4", "note": "4f7/2 of Hf in HfF4, bonded to 4 F, and to 2 Co of the surface; its sort is unchecked against measurements", "r²SCAN": 16.37, "RPBE": 16.23, "PBEsol": 16.1}, {"member": "HfCl4", "note": "4f7/2 of Hf in HfCl4, bonded to 4 Cl, and to 3 Co of the surface; its own record has a doubt; its sort is unchecked against measurements", "r²SCAN": 15.63, "RPBE": 15.49, "PBEsol": 15.4}, {"member": "HfBr4", "note": "4f7/2 of Hf in HfBr4, bonded to 4 Br, and to 3 Co of the surface; its own record has a doubt; its sort is unchecked against measurements", "r²SCAN": 15.63, "RPBE": 15.49, "PBEsol": 15.42}, {"member": "HfI4", "note": "4f7/2 of Hf in HfI4, bonded to 4 I, and to 3 Co of the surface; its own record has a doubt; its sort is unchecked against measurements", "r²SCAN": 15.48, "RPBE": 15.36, "PBEsol": 15.33}, {"member": "HfCp2Cl2", "note": "4f7/2 of Hf in HfCp2Cl2, bonded to 10 C and 2 Cl, and to 2 Co of the surface; its sort is unchecked against measurements", "r²SCAN": 16.47, "RPBE": 16.3, "PBEsol": 16.18}], "agreement": {"margin": 0.1, "all methods": {"on_each_member's_sign": {"agree": 5, "disagree": 0}, "on_each_pair's_order": {"agree": 6, "disagree": 0, "too_close_to_tell": 4}}, "RPBE against r²SCAN": {"on_each_member's_sign": {"agree": 5, "disagree": 0}, "on_each_pair's_order": {"agree": 8, "disagree": 0, "too_close_to_tell": 2}, "mean_difference": -0.142, "mean_absolute_difference_as_percent_of_the_mean_size": 0.9, "mean_absolute_difference_in_changes_between_members_as_percent_of_their_mean_size": 3.7}, "PBEsol against r²SCAN": {"on_each_member's_sign": {"agree": 5, "disagree": 0}, "on_each_pair's_order": {"agree": 6, "disagree": 0, "too_close_to_tell": 4}, "mean_difference": -0.23, "mean_absolute_difference_as_percent_of_the_mean_size": 1.4, "mean_absolute_difference_in_changes_between_members_as_percent_of_their_mean_size": 12.5}}}, {"quantity": "shift of the named atom's line from the free molecule's, in eV", "methods_and_checks": ["Plane-wave PAW DFT in VASP 6.6.1, as the difference of total energies with and without a core hole, corrected on a surface for the hole's periodic images. Each functional takes the same structure, which r²SCAN+rVV10 in our DFT code relaxed, mostly from a learned potential's proposal. Each element's binding energies are tied to one measured line, so the functionals' agreement on their size shows little, and it's their changes between members that test them. The runs have a frozen core, and on our test molecules r²SCAN's 2p shifts of Al, Si, P and S were on average 6 to 7% larger than all-electron PySCF's, by up to 0.6 eV, and some metals' were off by as large a share or more. A small shift whose initial- and final-state parts nearly cancel can be off by a larger one. A member with unlike atoms of an element gives the sort that its note names. Unless the quantity names an element, that atom can be of another element from one member to the next, as the one that binds comes first. Outside metals each face has its own zero, its vacuum level, so a change of binding energy between faces includes that of their potentials, and spectra wouldn't show it as it stands. Members can differ in their site and coverage, and their own records have the known errors."], "members": [{"member": "HfF4", "note": "4f7/2 of Hf in HfF4, bonded to 4 F, and to 2 Co of the surface; counted from free HfF4's Hf bonded to 4 F; its sort is unchecked against measurements", "r²SCAN": -3.82, "RPBE": -3.8, "PBEsol": -3.65}, {"member": "HfCl4", "note": "4f7/2 of Hf in HfCl4, bonded to 4 Cl, and to 3 Co of the surface; counted from free HfCl4's Hf bonded to 4 Cl; its own record has a doubt; its sort is unchecked against measurements", "r²SCAN": -3.63, "RPBE": -3.64, "PBEsol": -3.38}, {"member": "HfBr4", "note": "4f7/2 of Hf in HfBr4, bonded to 4 Br, and to 3 Co of the surface; counted from free HfBr4's Hf bonded to 4 Br; its own record has a doubt; its sort is unchecked against measurements", "r²SCAN": -3.23, "RPBE": -3.21, "PBEsol": -2.97}, {"member": "HfI4", "note": "4f7/2 of Hf in HfI4, bonded to 4 I, and to 3 Co of the surface; counted from free HfI4's Hf bonded to 4 I; its own record has a doubt; its sort is unchecked against measurements", "r²SCAN": -2.8, "RPBE": -2.77, "PBEsol": -2.52}, {"member": "HfCp2Cl2", "note": "4f7/2 of Hf in HfCp2Cl2, bonded to 10 C and 2 Cl, and to 2 Co of the surface; counted from free HfCp2Cl2's Hf bonded to 2 Cl and 10 C; its sort is unchecked against measurements", "r²SCAN": -0.73, "RPBE": -0.86, "PBEsol": -0.66}], "agreement": {"margin": 0.1, "all methods": {"on_each_member's_sign": {"agree": 5, "disagree": 0}, "on_each_pair's_order": {"agree": 10, "disagree": 0}}, "RPBE against r²SCAN": {"on_each_member's_sign": {"agree": 5, "disagree": 0}, "on_each_pair's_order": {"agree": 10, "disagree": 0}, "mean_difference": -0.014, "mean_absolute_difference_as_percent_of_the_mean_size": 1.5, "mean_absolute_difference_in_changes_between_members_as_percent_of_their_mean_size": 5.0}, "PBEsol against r²SCAN": {"on_each_member's_sign": {"agree": 5, "disagree": 0}, "on_each_pair's_order": {"agree": 10, "disagree": 0}, "mean_difference": 0.206, "mean_absolute_difference_as_percent_of_the_mean_size": 7.2, "mean_absolute_difference_in_changes_between_members_as_percent_of_their_mean_size": 7.3}}}, {"quantity": "shift from the substrate's own line, of a surface atom that the species has changed, in eV", "methods_and_checks": ["Plane-wave PAW DFT in VASP 6.6.1, as the difference of total energies with and without a core hole, corrected on a surface for the hole's periodic images. Each functional takes the same structure, which r²SCAN+rVV10 in our DFT code relaxed, mostly from a learned potential's proposal. Each element's binding energies are tied to one measured line, so the functionals' agreement on their size shows little, and it's their changes between members that test them. The runs have a frozen core, and on our test molecules r²SCAN's 2p shifts of Al, Si, P and S were on average 6 to 7% larger than all-electron PySCF's, by up to 0.6 eV, and some metals' were off by as large a share or more. A small shift whose initial- and final-state parts nearly cancel can be off by a larger one. A member with unlike atoms of an element gives the sort that its note names. Unless the quantity names an element, that atom can be of another element from one member to the next, as the one that binds comes first. Outside metals each face has its own zero, its vacuum level, so a change of binding energy between faces includes that of their potentials, and spectra wouldn't show it as it stands. Members can differ in their site and coverage, and their own records have the known errors."], "members": [{"member": "HfF4", "note": "2p3/2 of surface Co bonded to 9 Co, and to F of the species; its own record has a doubt; its sort is unchecked against measurements", "r²SCAN": -0.09, "RPBE": -0.13, "PBEsol": -0.13}, {"member": "HfCl4", "note": "2p3/2 of surface Co bonded to 9 Co, and to Hf of the species; its own record has a doubt; its sort is unchecked against measurements", "r²SCAN": 0.09, "RPBE": 0.07, "PBEsol": 0.05}, {"member": "HfBr4", "note": "2p3/2 of surface Co bonded to 9 Co, and to Hf of the species; its own record has a doubt; its sort is unchecked against measurements", "r²SCAN": 0.13, "RPBE": 0.11, "PBEsol": 0.08}, {"member": "HfI4", "note": "2p3/2 of surface Co bonded to 9 Co, and to Hf of the species; its own record has a doubt; its sort is unchecked against measurements", "r²SCAN": 0.11, "RPBE": 0.07, "PBEsol": 0.06}, {"member": "HfCp2Cl2", "note": "2p3/2 of surface Co bonded to 9 Co, and to Cl and Hf of the species; its own record has a doubt; its sort is unchecked against measurements", "r²SCAN": -0.13, "RPBE": -0.2, "PBEsol": -0.22}], "agreement": {"margin": 0.1, "all methods": {"on_each_member's_sign": {"agree": 1, "disagree": 0, "too_close_to_tell": 4}, "on_each_pair's_order": {"agree": 6, "disagree": 0, "too_close_to_tell": 4}}, "RPBE against r²SCAN": {"on_each_member's_sign": {"agree": 2, "disagree": 0, "too_close_to_tell": 3}, "on_each_pair's_order": {"agree": 6, "disagree": 0, "too_close_to_tell": 4}, "mean_difference": -0.038, "mean_absolute_difference_as_percent_of_the_mean_size": 34.5, "mean_absolute_difference_in_changes_between_members_as_percent_of_their_mean_size": 16.7}, "PBEsol against r²SCAN": {"on_each_member's_sign": {"agree": 1, "disagree": 0, "too_close_to_tell": 4}, "on_each_pair's_order": {"agree": 6, "disagree": 0, "too_close_to_tell": 4}, "mean_difference": -0.054, "mean_absolute_difference_as_percent_of_the_mean_size": 49.1, "mean_absolute_difference_in_changes_between_members_as_percent_of_their_mean_size": 15.3}}}, {"quantity": "Cl 2p3/2 binding energy from the Fermi level, in eV", "methods_and_checks": ["Plane-wave PAW DFT in VASP 6.6.1, as the difference of total energies with and without a core hole, corrected on a surface for the hole's periodic images. Each functional takes the same structure, which r²SCAN+rVV10 in our DFT code relaxed, mostly from a learned potential's proposal. Each element's binding energies are tied to one measured line, so the functionals' agreement on their size shows little, and it's their changes between members that test them. The runs have a frozen core, and on our test molecules r²SCAN's 2p shifts of Al, Si, P and S were on average 6 to 7% larger than all-electron PySCF's, by up to 0.6 eV, and some metals' were off by as large a share or more. A small shift whose initial- and final-state parts nearly cancel can be off by a larger one. A member with unlike atoms of an element gives the sort that its note names. Unless the quantity names an element, that atom can be of another element from one member to the next, as the one that binds comes first. Outside metals each face has its own zero, its vacuum level, so a change of binding energy between faces includes that of their potentials, and spectra wouldn't show it as it stands. Members can differ in their site and coverage, and their own records have the known errors."], "members": [{"member": "HfCl4", "note": "2p3/2 of Cl in HfCl4, bonded to Hf, and to 2 Co of the surface; its sort is unchecked against measurements", "r²SCAN": 198.93, "RPBE": 198.92, "PBEsol": 198.92}, {"member": "HfCp2Cl2", "note": "2p3/2 of Cl in HfCp2Cl2, bonded to Hf, and to 3 Co of the surface; its sort is unchecked against measurements", "r²SCAN": 199.47, "RPBE": 199.44, "PBEsol": 199.44}], "agreement": {"margin": 0.1, "all methods": {"on_each_member's_sign": {"agree": 2, "disagree": 0}, "on_each_pair's_order": {"agree": 1, "disagree": 0}}, "RPBE against r²SCAN": {"on_each_member's_sign": {"agree": 2, "disagree": 0}, "on_each_pair's_order": {"agree": 1, "disagree": 0}, "mean_difference": -0.02, "mean_absolute_difference_as_percent_of_the_mean_size": 0.0, "mean_absolute_difference_in_changes_between_members_as_percent_of_their_mean_size": 3.7}, "PBEsol against r²SCAN": {"on_each_member's_sign": {"agree": 2, "disagree": 0}, "on_each_pair's_order": {"agree": 1, "disagree": 0}, "mean_difference": -0.02, "mean_absolute_difference_as_percent_of_the_mean_size": 0.0, "mean_absolute_difference_in_changes_between_members_as_percent_of_their_mean_size": 3.7}}}]}